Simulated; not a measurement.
{"formula": "Nb3AsSe3", "space_group": "P6_3/m", "property": "band gap", "method": {"name": "HSE06, without phonons or spin–orbit coupling", "program": "dft", "known_error": "In our tests HSE06 closed several narrow gaps, of up to 0.3 eV, and an optical one of 0.75 eV. A zero can also be false where the real crystal has a lower symmetry."}, "notes": ["The calculation keeps the crystal's symmetry, so it could miss a gap that needs orbitals or charges to order, or atoms to pair."], "values": {"band_gap_eV": 0.0}, "structure": {"cell": {"a": 9.965, "c": 3.543}, "sites": [["Nb", "6h", 0.4924, 0.1179, 0.25], ["As", "2c", "1/3", "2/3", 0.25], ["Se", "6h", 0.3391, 0.2855, 0.25]], "relaxed_in": "r²SCAN", "starting_structure": "a calculated one, made by putting other elements into a structure from the Materials Project or the Crystallography Open Database and relaxing it with the learned potential PET-OMat"}, "ground_state": {"method": "r²SCAN", "program": "dft", "energy_above_hull_meV_per_atom": 3, "band_gap_eV": 0.0, "magnetic_order": "none"}, "run_times": {"this_property": ["HSE06 single point with band energies (14 atoms, 72 k-points, bands at 8 k-points): 66 s on 16 vCPUs (AMD EPYC).", "HSE06 single point (14 atoms, 72 k-points): 51 s on 16 vCPUs (AMD EPYC).", "Together these used 31 vCPU-minutes."]}}